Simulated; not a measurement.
{"formula": "La5Al2Sn5", "space_group": "C2/m", "property": "electric field gradients and quadrupole couplings", "method": {"name": "r²SCAN", "program": "dft", "known_error": "In our tests on 74 crystals, 83 quadrupole couplings of various elements lay typically 10% from the measured ones, and within 25% four times in five, though small ones can be far off."}, "notes": ["The gradients are for atoms at rest. Vzz is the tensor's principal value of largest size. A coupling is the size of eQVzz/h, for the isotope's tabulated quadrupole moment Q (Stone, IAEA, INDC(NDS)-0833, 2021). A site's number counts its element's sites in the structure's order.", "Spin–orbit coupling is left out, which can move the gradients at and beside Sn. In our tests it moved some heavy elements' by next to nothing, and Bi's in Bi₂Se₃ by over half."], "values": {"sites": {"La1": {"Vzz_1e21_V_per_m2": 4.88, "asymmetry": 0.49, "isotope": "139La", "quadrupole_coupling_size_MHz": 24.3, "highest_NQR_line_MHz": 5.08}, "La2": {"Vzz_1e21_V_per_m2": 3.65, "asymmetry": 0.72, "isotope": "139La", "quadrupole_coupling_size_MHz": 18.2, "highest_NQR_line_MHz": 3.68}, "La3": {"Vzz_1e21_V_per_m2": 9.74, "asymmetry": 0.28, "isotope": "139La", "quadrupole_coupling_size_MHz": 48.5, "highest_NQR_line_MHz": 10.3}, "Al": {"Vzz_1e21_V_per_m2": -0.79, "asymmetry": 0.5, "Vzz_axis": "at 80° to its shortest bond (to Sn)", "isotope": "27Al", "quadrupole_coupling_size_MHz": 2.79, "highest_NQR_line_MHz": 0.801}, "Sn1": {"Vzz_1e21_V_per_m2": 26.1, "asymmetry": 0.77}, "Sn2": {"Vzz_1e21_V_per_m2": -11.1, "asymmetry": 0.32}, "Sn3": {"Vzz_1e21_V_per_m2": -9.61, "asymmetry": 0.78}}}, "structure": {"cell": {"a": 16.416, "b": 4.558, "c": 12.559, "beta": 130.48}, "sites": [["La", "2a", 0, 0, 0], ["La", "4i", 0.1088, 0, 0.4231], ["La", "4i", 0.1978, 0, 0.827], ["Al", "4i", 0.3586, 0, 0.7419], ["Sn", "2d", 0, 0.5, 0.5], ["Sn", "4i", 0.2528, 0, 0.3161], ["Sn", "4i", 0.4358, 0, 0.1435]], "relaxed_in": "r²SCAN", "starting_structure": "a calculated one from the Alexandria database"}, "ground_state": {"method": "r²SCAN", "program": "dft", "energy_above_hull_meV_per_atom": 29, "magnetic_order": "none"}, "notes_on_the_results": {"notes": ["By Löwdin's projections, Al's p orbital along the axis of Vzz holds 0.85 electrons, and the two across it 0.71 each on average. These counts move charge from anions to cations, so they compare only between sites with like neighbours, and to about 0.03 electron. In our tests an imbalance of under 0.2 electron followed the gradient poorly.", "At La1, La2, La3, Sn1, Sn2 and Sn3, a coarser mesh of k-points may change the gradient by up to a quarter, or by 0.04 × 10²¹ V/m² where it is small."]}, "run_times": {"this_property": ["r²SCAN single point with electric field gradients, 2 runs (12 atoms): 17 s (300 k-points) and 26 s (540 k-points) on 16 vCPUs (AMD EPYC).", "r²SCAN single point (12 atoms, 300 k-points): 22 s on 16 vCPUs (AMD EPYC).", "Together these used 17 vCPU-minutes."]}}